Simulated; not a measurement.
{"property": "core-level binding energies and their shifts (XPS)", "surface": "bare Co(0001)", "species": "What this step leaves on the surface.", "step": "Dissociative adsorption, on bare Co(0001): CCTBA dissociates at its Co–C bond", "equation": "CCTBA → CO* + C₁₁H₁₀Co₂O₅*", "notation": "A star marks what is bound to the surface.", "molecules": ["CCTBA, dicobalt hexacarbonyl tert-butylacetylene"], "structure_from": "r²SCAN+rVV10 in our DFT code relaxed it, after a search with a learned potential. In that functional the step's energy is -4.73 eV, where a negative one is downhill. That doesn't show that the step occurs, and the product may have lower forms.", "series": ["Core levels after a step on several surfaces: CCTBA dissociates at its Co–C bond, changing the surface"], "slab": "The slab was cut from the bulk crystal, with 4 atomic layers. The lowest 2 are held at the bulk's places. Here its cell has 66 Co, 12 C, 6 O and 10 H in all, on 0.84 nm², which makes 1.19 of the added species per nm².", "definition": "A binding energy is the energy that takes one electron out of that atom's core shell, with the other electrons relaxed and the nuclei held, as in the main line of an X-ray photoelectron spectrum (XPS). It counts from the Fermi level. For a shift from a gas, the clean face's work function is added. A shift is this line less the other, so that a positive one is a higher binding energy. Its initial-state part is the change in the depth of the shell's Kohn–Sham level without a hole, and its final-state part is the rest, which is negative where the hole is better screened. Satellites, multiplets and vibrations are left out.", "method": "Plane-wave PAW DFT in VASP 6.6.1, in r²SCAN, RPBE and PBEsol, all on that one structure, with a cutoff of 450 eV, real-space projectors, Gaussian smearing of 0.15 eV, a shifted 3×3 mesh, and the Coulomb kernel cut off across the vacuum. The PAW files are Co, C, O and H. Each energy is the difference of two self-consistent total energies, with and without the hole (ΔSCF). The hole is spherical and has no spin, and the rest of the core is frozen. The runs are spin-polarised, with a free moment. The electron goes to the Fermi level. Our own classical correction, for a charge and its mirror image with the calculated dipole, takes out the repulsion of the hole's periodic images. Charges are Bader's, from critic2, and count the hole's own. They're only a rough guide to a shift, since a hole makes its atom's basin swell, and the border between two atoms of one element moves easily. So a species' gain of Bader electrons overstates what the hole draws from the slab, most of all where its atom is bonded to the surface. A bond here is a distance within about 0.4 Å of the sum of two covalent radii.", "scale": "The calculation gives only differences, so each functional is made to match one measured line of each element, which no shift depends on: Co 2p3/2 at 778.06 eV from the Fermi level in CoTe₂ (as given by Shelke et al., 2025); O 1s at 539.9 eV in H2O gas (as given by Ozaki et al., 2016); C 1s at 290.84 eV in CH4 gas (as given by Wang and Chong, 2025).", "known_errors": "Our lab check was on faces of metals, clean and with atoms or small molecules. r²SCAN missed 19 measured shifts of the substrate's own top atoms by 0.07 eV on average, or 20% of their mean size (RPBE by 0.06 eV and PBEsol by 0.06 eV), and by 0.1 at most, and had the right sign in 15 of the 15 of 0.2 eV or more. It missed 34 binding energies by 0.20 eV on average, or 0.05% (RPBE by 0.26 eV and PBEsol by 0.27 eV), and by 0.7 at most. In a change of those from one species or surface to another it missed by 0.29 eV, or 23% of the changes' mean size. That met our own marks. It had no case like this one, with such a species on this sort of substrate, so these values' errors may be larger. A transition metal's own line in a compound is less sure: r²SCAN missed 6 measured shifts of Ti, Cr, Fe and Co between gases by 0.45 eV on average, or 18% (HSE06 by 0.30 eV). The scale of Co is set in a metallic crystal, and carries over to other materials less well. On such scales r²SCAN's binding energies of gases were off from measurements by -0.1 to +0.1 eV for Sn, -1.2 to -0.3 eV for Ti, -1.1 to -0.3 eV for Cr, +0.3 to +0.4 eV for Fe and +0.2 to +0.9 eV for Co (at most 0.3%), and no other element was tested. A distance between such a line and another element's has that error too, and shifts between like compounds should be surer. On the molecules by which we chose the PAW files, r²SCAN's shifts differed on average from those of all-electron PySCF, whose whole core relaxes, by 0.04 eV for Co (5%; 2 molecules; 0.17 eV in the final-state part alone), 0.03 eV for O (2%; 8 molecules; 0.05 eV in the final-state part alone) and 0.05 eV for C (1%; 10 molecules; 0.03 eV in the final-state part alone). In tests on Al, Cu or Ru, a line moved by 0.02 eV on average and 0.07 at most with the holes twice as far apart, at the same coverage (6 holes, in PBEsol); by 0.01 eV on average and 0.02 at most with a finer k-mesh (6 holes, in PBEsol); by 0.04 eV on average and 0.14 at most with a cutoff of 600 eV and exact projectors (6 holes, in r²SCAN). At the top of a tall species the holes' distance moved one by 0.11 eV. No thicker slab of a metal was tested. No shift of a surface species from a free molecule was checked against measurements, and such a one also has the error of the face's vacuum level. The lines are for this coverage, and include the field of the species in the other cells. In three PBEsol tests outside metals, a quarter of the coverage moved a line by 0.14 to 0.37 eV, or 14 to 27% of the species' change to the vacuum level. A line also depends on its structure: bonds 0.02 Å shorter moved one molecule's Hf 4f by 0.22 eV.", "not_calculated": "The lines of 6 further sorts of atom in or beside the species.", "substrate": {"about": "Its own lines are of a hole in a supercell of 36 atoms of the bulk crystal, at the slab's calculated lattice. The scales' crystals have lattices of their own, so even a pure metal's line can differ a little from the one that sets its scale.", "binding_energy_eV": {"Co 2p3/2": {"r²SCAN": 778.42, "RPBE": 778.29, "PBEsol": 778.35}}, "clean_face's_work_function_eV": {"r²SCAN": 5.01, "RPBE": 4.78, "PBEsol": 5.1}, "work_function_with_the_species_in_r²SCAN_eV": 4.68}, "lines": [{"line": "Co 2p3/2", "atom": "Co1", "which_is": "Co in C11H10Co2O5, bonded to 4 C, and to 4 Co of the surface", "atoms_like_it_with_itself": 1, "bond_lengths_ang": {"C": [1.81, 1.83, 1.9, 1.92], "surface Co": [2.33, 2.4, 2.6, 2.79]}, "height_over_the_clean_face's_outermost_heavy_atom_ang": 1.9, "doubt": "The atom has a moment, so its measured line is split by the hole's spin, and this is only about the mean of those parts.", "binding_energy_eV": {"r²SCAN": 778.98, "RPBE": 779.0, "PBEsol": 779.0}, "shifts": [{"from": "the substrate's own line", "eV": {"r²SCAN": 0.56, "RPBE": 0.71, "PBEsol": 0.65}, "initial-state_part_in_r²SCAN_eV": 0.06, "final-state_part_in_r²SCAN_eV": 0.5}, {"from": "free CCTBA's Co bonded to 5 C and Co", "eV": {"r²SCAN": -2.88, "RPBE": -2.96, "PBEsol": -2.76}, "initial-state_part_in_r²SCAN_eV": -0.5, "final-state_part_in_r²SCAN_eV": -2.38}], "in_r²SCAN": {"bader_charge_without_and_with_the_hole_e": [0.41, 0.28], "species'_gain_of_bader_electrons_with_the_hole": 0.94, "moment_without_and_with_the_hole_muB": [0.35, 0.05], "correction_for_the_hole's_images_already_included_eV": 0.0}}, {"line": "O 1s", "atom": "O2", "which_is": "O in C11H10Co2O5, bonded to C, and to Co of the surface", "atoms_like_it_with_itself": 3, "bond_lengths_ang": {"C": [1.21], "surface Co": [2.2]}, "height_over_the_clean_face's_outermost_heavy_atom_ang": 2.2, "binding_energy_eV": {"r²SCAN": 531.08, "RPBE": 531.03, "PBEsol": 531.15}, "shifts": [{"from": "free CCTBA's O bonded to C", "eV": {"r²SCAN": -3.42, "RPBE": -3.5, "PBEsol": -3.29}, "initial-state_part_in_r²SCAN_eV": -0.47, "final-state_part_in_r²SCAN_eV": -2.95}], "in_r²SCAN": {"bader_charge_without_and_with_the_hole_e": [-1.14, -0.76], "species'_gain_of_bader_electrons_with_the_hole": 0.91, "range_of_the_like_atoms'_initial-state_shifts_from_this_one_eV": [-0.03, 0.03], "correction_for_the_hole's_images_already_included_eV": 0.0}}, {"line": "C 1s", "atom": "C3", "which_is": "C in C11H10Co2O5, bonded to O and Co, and to 3 Co of the surface", "atoms_like_it_with_itself": 3, "bond_lengths_ang": {"O": [1.21], "Co": [1.81], "surface Co": [2.15, 2.15, 2.18]}, "height_over_the_clean_face's_outermost_heavy_atom_ang": 1.7, "binding_energy_eV": {"r²SCAN": 285.53, "RPBE": 285.44, "PBEsol": 285.64}, "shifts": [{"from": "free CCTBA's C bonded to O and Co (the mean of 6 such atoms, at 293.23 eV in r²SCAN, which lie from 293.15 to 293.38)", "eV": {"r²SCAN": -2.69, "RPBE": -2.67, "PBEsol": -2.5}, "initial-state_part_in_r²SCAN_eV": 0.25, "final-state_part_in_r²SCAN_eV": -2.94}], "in_r²SCAN": {"bader_charge_without_and_with_the_hole_e": [0.56, -0.15], "species'_gain_of_bader_electrons_with_the_hole": 1.05, "moment_without_and_with_the_hole_muB": [-0.05, -0.12], "range_of_the_like_atoms'_initial-state_shifts_from_this_one_eV": [-0.06, 0.01], "correction_for_the_hole's_images_already_included_eV": 0.0}}, {"line": "Co 2p3/2", "atom": "Co4", "which_is": "Co in C11H10Co2O5, bonded to 5 C, and to 2 Co of the surface", "atoms_like_it_with_itself": 1, "bond_lengths_ang": {"C": [1.76, 1.86, 1.97, 2.01, 2.2], "surface Co": [2.47, 2.48]}, "height_over_the_clean_face's_outermost_heavy_atom_ang": 2.2, "binding_energy_eV": {"r²SCAN": 779.08, "RPBE": 779.11, "PBEsol": 779.13}, "shifts": [{"from": "the substrate's own line", "eV": {"r²SCAN": 0.66, "RPBE": 0.82, "PBEsol": 0.78}, "initial-state_part_in_r²SCAN_eV": 0.16, "final-state_part_in_r²SCAN_eV": 0.5}, {"from": "free CCTBA's Co bonded to 5 C and Co", "eV": {"r²SCAN": -2.77, "RPBE": -2.84, "PBEsol": -2.63}, "initial-state_part_in_r²SCAN_eV": -0.41, "final-state_part_in_r²SCAN_eV": -2.36}], "in_r²SCAN": {"bader_charge_without_and_with_the_hole_e": [0.47, 0.34], "species'_gain_of_bader_electrons_with_the_hole": 0.96, "moment_without_and_with_the_hole_muB": [0.17, 0.03], "correction_for_the_hole's_images_already_included_eV": 0.0}}, {"line": "C 1s", "atom": "C5", "which_is": "C in CO, bonded to O, and to Co of the surface", "atoms_like_it_with_itself": 1, "bond_lengths_ang": {"O": [1.16], "surface Co": [1.76]}, "height_over_the_clean_face's_outermost_heavy_atom_ang": 1.7, "binding_energy_eV": {"r²SCAN": 285.68, "RPBE": 285.55, "PBEsol": 285.77}, "shifts": [{"from": "free CCTBA's C bonded to O and Co (the mean of 6 such atoms, at 293.23 eV in r²SCAN, which lie from 293.15 to 293.38)", "eV": {"r²SCAN": -2.53, "RPBE": -2.56, "PBEsol": -2.37}, "initial-state_part_in_r²SCAN_eV": 0.12, "final-state_part_in_r²SCAN_eV": -2.65}], "in_r²SCAN": {"bader_charge_without_and_with_the_hole_e": [0.82, 0.14], "species'_gain_of_bader_electrons_with_the_hole": 1.12, "moment_without_and_with_the_hole_muB": [-0.03, -0.12], "correction_for_the_hole's_images_already_included_eV": 0.0}}, {"line": "C 1s", "atom": "C6", "which_is": "C in C11H10Co2O5, bonded to O and Co, and to Co of the surface", "atoms_like_it_with_itself": 1, "bond_lengths_ang": {"O": [1.18], "Co": [1.97], "surface Co": [1.86]}, "height_over_the_clean_face's_outermost_heavy_atom_ang": 1.8, "binding_energy_eV": {"r²SCAN": 285.6, "RPBE": 285.51, "PBEsol": 285.72}, "shifts": [{"from": "free CCTBA's C bonded to O and Co (the mean of 6 such atoms, at 293.23 eV in r²SCAN, which lie from 293.15 to 293.38)", "eV": {"r²SCAN": -2.61, "RPBE": -2.61, "PBEsol": -2.42}, "initial-state_part_in_r²SCAN_eV": 0.25, "final-state_part_in_r²SCAN_eV": -2.86}], "in_r²SCAN": {"bader_charge_without_and_with_the_hole_e": [0.72, 0.04], "species'_gain_of_bader_electrons_with_the_hole": 1.07, "correction_for_the_hole's_images_already_included_eV": 0.0}}, {"line": "O 1s", "atom": "O7", "which_is": "O in C11H10Co2O5, bonded to C", "atoms_like_it_with_itself": 1, "bond_lengths_ang": {"C": [1.18]}, "height_over_the_clean_face's_outermost_heavy_atom_ang": 2.5, "binding_energy_eV": {"r²SCAN": 531.24, "RPBE": 531.17, "PBEsol": 531.28}, "shifts": [{"from": "free CCTBA's O bonded to C", "eV": {"r²SCAN": -3.26, "RPBE": -3.36, "PBEsol": -3.16}, "initial-state_part_in_r²SCAN_eV": -0.44, "final-state_part_in_r²SCAN_eV": -2.82}], "in_r²SCAN": {"bader_charge_without_and_with_the_hole_e": [-1.16, -0.76], "species'_gain_of_bader_electrons_with_the_hole": 0.95, "correction_for_the_hole's_images_already_included_eV": 0.0}}, {"line": "O 1s", "atom": "O8", "which_is": "O in C11H10Co2O5, bonded to C", "atoms_like_it_with_itself": 1, "bond_lengths_ang": {"C": [1.14]}, "height_over_the_clean_face's_outermost_heavy_atom_ang": 4.3, "doubt": "The hole draws much of an electron from the slab, although it lies over 4 Å above the surface. That state may be weak in a spectrum, whose main line would then lie higher.", "binding_energy_eV": {"r²SCAN": 532.66, "RPBE": 532.56, "PBEsol": 532.64}, "shifts": [{"from": "free CCTBA's O bonded to C", "eV": {"r²SCAN": -1.84, "RPBE": -1.97, "PBEsol": -1.8}, "initial-state_part_in_r²SCAN_eV": 0.17, "final-state_part_in_r²SCAN_eV": -2.01}], "in_r²SCAN": {"bader_charge_without_and_with_the_hole_e": [-1.13, -0.72], "species'_gain_of_bader_electrons_with_the_hole": 0.95, "correction_for_the_hole's_images_already_included_eV": -0.03}}, {"line": "C 1s", "atom": "C9", "which_is": "C in C11H10Co2O5, bonded to 2 C and 2 Co", "atoms_like_it_with_itself": 1, "bond_lengths_ang": {"C": [1.32, 1.5], "Co": [1.9, 2.2]}, "height_over_the_clean_face's_outermost_heavy_atom_ang": 3.4, "binding_energy_eV": {"r²SCAN": 283.64, "RPBE": 283.65, "PBEsol": 283.85}, "shifts": [{"from": "free CCTBA's C bonded to 2 C and 2 Co", "eV": {"r²SCAN": -1.67, "RPBE": -1.8, "PBEsol": -1.61}, "initial-state_part_in_r²SCAN_eV": 0.42, "final-state_part_in_r²SCAN_eV": -2.09}], "in_r²SCAN": {"bader_charge_without_and_with_the_hole_e": [-0.23, -1.2], "species'_gain_of_bader_electrons_with_the_hole": 0.93, "correction_for_the_hole's_images_already_included_eV": -0.01}}, {"line": "Co 2p3/2", "atom": "Co10", "which_is": "surface Co bonded to 9 Co, and to 2 C and Co of the species", "atoms_like_it_with_itself": 1, "bond_lengths_ang": {"Co": "2.45 to 2.60", "species C": [2.18, 2.31], "species Co": [2.6]}, "height_over_the_clean_face's_outermost_heavy_atom_ang": 0.3, "doubt": "The atom has a moment, so its measured line is split by the hole's spin, and this is only about the mean of those parts.", "binding_energy_eV": {"r²SCAN": 778.09, "RPBE": 777.95, "PBEsol": 778.01}, "shifts": [{"from": "the substrate's own line", "eV": {"r²SCAN": -0.33, "RPBE": -0.35, "PBEsol": -0.34}, "initial-state_part_in_r²SCAN_eV": -0.2, "final-state_part_in_r²SCAN_eV": -0.13}], "in_r²SCAN": {"bader_charge_without_and_with_the_hole_e": [0.25, 0.11], "moment_without_and_with_the_hole_muB": [1.74, 0.35], "correction_for_the_hole's_images_already_included_eV": 0.0}}, {"line": "Co 2p3/2", "atom": "Co11", "which_is": "surface Co bonded to 9 Co, and to C and 2 Co of the species", "atoms_like_it_with_itself": 1, "bond_lengths_ang": {"Co": "2.40 to 2.55", "species C": [2.05], "species Co": [2.47, 2.79]}, "height_over_the_clean_face's_outermost_heavy_atom_ang": 0.1, "doubt": "The atom has a moment, so its measured line is split by the hole's spin, and this is only about the mean of those parts.", "binding_energy_eV": {"r²SCAN": 778.39, "RPBE": 778.23, "PBEsol": 778.28}, "shifts": [{"from": "the substrate's own line", "eV": {"r²SCAN": -0.03, "RPBE": -0.07, "PBEsol": -0.07}, "initial-state_part_in_r²SCAN_eV": 0.0, "final-state_part_in_r²SCAN_eV": -0.03}], "in_r²SCAN": {"bader_charge_without_and_with_the_hole_e": [0.09, -0.01], "moment_without_and_with_the_hole_muB": [1.71, 0.39], "correction_for_the_hole's_images_already_included_eV": 0.0}}, {"line": "Co 2p3/2", "atom": "Co12", "which_is": "surface Co bonded to 9 Co, and to C and Co of the species", "atoms_like_it_with_itself": 3, "bond_lengths_ang": {"Co": "2.37 to 2.61", "species C": [1.98], "species Co": [2.4]}, "height_over_the_clean_face's_outermost_heavy_atom_ang": 0.0, "doubt": "The atom has a moment, so its measured line is split by the hole's spin, and this is only about the mean of those parts.", "binding_energy_eV": {"r²SCAN": 778.42, "RPBE": 778.28, "PBEsol": 778.32}, "shifts": [{"from": "the substrate's own line", "eV": {"r²SCAN": 0.0, "RPBE": -0.01, "PBEsol": -0.03}, "initial-state_part_in_r²SCAN_eV": -0.04, "final-state_part_in_r²SCAN_eV": 0.04}], "in_r²SCAN": {"bader_charge_without_and_with_the_hole_e": [0.04, -0.06], "moment_without_and_with_the_hole_muB": [1.59, 0.36], "range_of_the_like_atoms'_initial-state_shifts_from_this_one_eV": [-0.04, 0.07], "correction_for_the_hole's_images_already_included_eV": 0.0}}, {"line": "Co 2p3/2", "atom": "Co13", "which_is": "surface Co bonded to 9 Co, and to C and O of the species", "atoms_like_it_with_itself": 3, "bond_lengths_ang": {"Co": "2.39 to 2.54", "species C": [2.15], "species O": [2.2]}, "height_over_the_clean_face's_outermost_heavy_atom_ang": 0.0, "doubt": "The atom has a moment, so its measured line is split by the hole's spin, and this is only about the mean of those parts.", "binding_energy_eV": {"r²SCAN": 778.31, "RPBE": 778.16, "PBEsol": 778.22}, "shifts": [{"from": "the substrate's own line", "eV": {"r²SCAN": -0.11, "RPBE": -0.13, "PBEsol": -0.13}, "initial-state_part_in_r²SCAN_eV": -0.1, "final-state_part_in_r²SCAN_eV": -0.01}], "in_r²SCAN": {"bader_charge_without_and_with_the_hole_e": [0.18, 0.05], "moment_without_and_with_the_hole_muB": [1.81, 0.5], "correction_for_the_hole's_images_already_included_eV": 0.0}}], "agreement_of_the_functionals": {"shifts_whose_sign_they_agree_on": 13, "shifts_whose_sign_they_disagree_on": 0, "other_shifts_within_0.1_eV_of_zero_in_one_or_more": 2, "their_mean_span": "0.14 eV, or 9% of the shifts' mean size"}, "clean_face's_top_atoms'_binding_energies_in_r²SCAN_eV": ["Co bonded to 9 Co, 0.0 Å deep: 778.28", "Co bonded to 12 Co, 1.9 Å deep: 778.47"], "structure": {"about": "In Å, with z along the outward normal. The atoms with lines are numbered, and the rest of the species and the slab's nearest atoms follow.", "cell_ang": [[9.853, 0.0, 0.0], [-4.927, 8.533, 0.0], [0.0, 0.0, 22.0]], "atoms": ["Co1 0.00 0.00 0.00", "O2 0.37 -2.85 0.26", "C3 0.33 -1.76 -0.26", "Co4 -2.58 0.23 0.30", "C5 3.39 -2.52 -0.21", "C6 -3.04 -1.65 -0.10", "O7 -3.21 -2.61 0.56", "O8 -4.62 0.31 2.35", "C9 -0.83 0.86 1.48", "Co10 1.78 -0.93 -1.66", "Co11 -1.74 1.22 -1.81", "Co12 0.66 1.27 -1.93", "Co13 0.60 -3.10 -1.91", "C 0.57 1.61 3.29", "C -0.56 2.05 2.34", "C -1.81 2.39 3.17", "C -0.11 3.27 1.54", "C -1.11 -0.43 1.51", "O 3.54 -2.21 0.90", "C 1.59 0.87 -0.23", "O 2.62 1.23 0.31", "C -3.81 0.28 1.55", "C -2.91 1.96 -0.30", "O -3.13 3.06 0.18", "H 0.83 2.45 3.94", "H 1.46 1.33 2.73", "H 0.26 0.77 3.91", "H -2.16 1.52 3.73", "H -1.57 3.18 3.88", "H -2.62 2.74 2.53", "H 0.85 3.09 1.06", "H -0.84 3.54 0.78", "H 0.01 4.13 2.20", "H -1.19 -1.29 2.16", "Co 3.13 -3.02 -1.87", "Co -3.06 -0.96 -1.83", "Co -3.04 3.38 -1.89", "Co -4.21 1.16 -1.79", "Co -0.65 -0.99 -2.00", "Co 3.14 1.21 -1.84", "Co 1.89 1.91 -3.86", "Co 0.66 -4.49 -3.85", "Co 1.86 -2.33 -3.80", "Co -0.60 1.92 -3.87", "Co 1.87 3.35 -1.98", "Co 0.63 -0.21 -3.85", "Co -0.58 -2.37 -3.90", "Co -0.58 3.36 -1.97", "Co -0.59 -5.23 -1.99", "Co -1.85 -3.11 -1.99", "Co -1.85 -0.20 -3.85", "Co -3.06 1.91 -3.79", "Co 4.32 -0.91 -1.94", "Co 3.07 -0.22 -3.80", "Co 0.64 5.47 -1.95", "Co 0.64 4.05 -3.88", "Co -1.81 -4.50 -3.89", "Co -1.84 4.06 -3.85"]}, "run_times": ["the ground state of a slab in VASP, in PBEsol and then RPBE and then r²SCAN (94 atoms): 7,058 s on 16 vCPUs (Intel Xeon).", "a core hole of a slab in VASP, in PBEsol and then RPBE and then r²SCAN, 13 runs (94 atoms): 4,388 to 9,028 s each on 16 vCPUs (AMD EPYC, Intel Xeon)."]}